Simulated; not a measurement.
{"material": "amorphous Si₀.₉Be₀.₁O₁.₁₆N₀.₅ on GaN", "family": "amorphous insulators on GaN and silicon carbide", "design": {"channel": "GaN", "host": "Si", "guest": "Be", "share": 0.1, "nitrogen": 0.3}, "what": "one periodic stack of amorphous Si₀.₉Be₀.₁O₁.₁₆N₀.₅ and GaN(0001), with two interfaces", "formula": "Be5Ga120H18N146O63Si44", "method": "Quenched from the melt with the learned potential PET-MAD, and partly relaxed in r²SCAN with the channel's inner planes held. The barriers use this stack's line-up, HSE06 edges for the channel, and dielectric-dependent PBE0 edges for the vibrating glass. The channel is two mirrored halves, whose backs are capped with hydrogen and face each other across a gap.", "check_against_measurements": {"summary": "Barriers for holes were compared with 18 photoemission values from three groups, mostly of simple oxides on GaN. A change of insulator within one group's values was 0.63 eV off, against 1.03 eV for predicting no change, but among the metal oxides alone it was hardly better than predicting no change. Barriers for electrons failed the same check (1.6 eV off, no better than no change), and oxynitrides, the interface's own dipole and the other properties are unchecked.", "properties": {"barrier for holes": {"bar": "missed, with an error in a change of 0.63 eV, where 0.5 was allowed and predicting no change gives 1.03", "least_change_taken_as_resolved": "0.65 eV"}}, "failed": {"barrier for electrons": "an error in a change of 1.63 eV, against a bar of 0.50 and 1.60 for predicting no change"}}, "known_limit": "Against 12 measured cases on GaN and SiC, ten of this method's conduction edges were within about 0.8 eV, as often high as low. MgO's was about 3 eV too low, and that of an oxide of Al and Ti 1.5 eV too high. So a change in the barrier for electrons between insulators was no better than predicting none.", "caveats": ["By our own rule, a cell is partly crystallised if its cations' strongest Bragg peak is over half a perfect crystal's. Glassy ones have 0.15 to 0.4 of it, and some lie between.", "The hybrid's gaps of these glasses can miss those of real films by about 2 eV either way. Silica's is 9.9 eV against a measured 8.9 (Afanas'ev and Stesmans, 2000), and MgO's barriers on GaN are 2.3 eV for holes and 0.1 for electrons, against a measured 1.2 and 2.8 (Supardan and colleagues, 2019)."], "against_photoemission": "This very pair wasn't compared. In the check's SiO₂ on GaN, the barrier for holes is within 0.1 eV of the median of 2 series of measurements (whose values span 1.2 eV). Nitrogen moves the valence edge, and this design may miss by another amount.", "quench_ps": 13.8, "partly_crystallised": false, "strongest_bragg_peak_of_the_cations": 0.186, "barriers_ev": {"electrons": 4.089, "holes": -0.407}, "r2scan_gap_at_one_k_point_ev": 0.456, "largest_force_left_ev_angstrom": 0.104, "structure_from_learned_potential": {"lattice_angstrom": [[9.567, 5.524, 0.0], [-9.567, 5.524, 0.0], [0.0, 0.0, 47.906]], "sites_fractional": [["Ga", 0.0027, 0.5027, 0.5872], ["Ga", 0.1724, 0.8347, 0.584], ["Ga", 0.003, 0.0052, 0.5818], ["Ga", 0.1649, 0.3336, 0.5862], ["Ga", 0.3399, 0.6713, 0.5821], ["Ga", 0.3285, 0.1571, 0.586], ["Ga", 0.4881, 0.4884, 0.5859], ["Ga", 0.6645, 0.8323, 0.5844], ["Ga", 0.5004, 0.0014, 0.5824], ["Ga", 0.6792, 0.3371, 0.5857], ["Ga", 0.8365, 0.6792, 0.5889], ["Ga", 0.8276, 0.1637, 0.586], ["N", 0.1678, 0.6649, 0.5714], ["N", 0.3343, 0.0008, 0.5701], ["N", 0.169, 0.1738, 0.5714], ["N", 0.3284, 0.4983, 0.5717], ["N", 0.5024, 0.8358, 0.57], ["N", 0.503, 0.3282, 0.5745], ["N", 0.6604, 0.6591, 0.5741], ["N", 0.8312, 0.0008, 0.5717], ["N", 0.6706, 0.1695, 0.5709], ["N", 0.8413, 0.5145, 0.5736], ["N", 0.0036, 0.8372, 0.5724], ["N", 0.9973, 0.3321, 0.5745], ["Ga", 0.1663, 0.6663, 0.5309], ["Ga", 0.3332, 0.0003, 0.5304], ["Ga", 0.1678, 0.1683, 0.5307], ["Ga", 0.3327, 0.4995, 0.5308], ["Ga", 0.5006, 0.834, 0.5301], ["Ga", 0.5008, 0.3321, 0.5322], ["Ga", 0.6663, 0.6651, 0.5322], ["Ga", 0.8322, 0.0005, 0.5309], ["Ga", 0.6677, 0.1674, 0.5307], ["Ga", 0.8351, 0.5031, 0.5322], ["Ga", 0.0, 0.8325, 0.5313], ["Ga", 0.9997, 0.3334, 0.532], ["N", 0.0, 0.5, 0.5181], ["N", 0.1667, 0.8333, 0.5181], ["N", 0.0, 0.0, 0.5181], ["N", 0.1667, 0.3333, 0.5181], ["N", 0.3333, 0.6667, 0.5181], ["N", 0.3333, 0.1667, 0.5181], ["N", 0.5, 0.5, 0.5181], ["N", 0.6667, 0.8333, 0.5181], ["N", 0.5, 0.0, 0.5181], ["N", 0.6667, 0.3333, 0.5181], ["N", 0.8333, 0.6667, 0.5181], ["N", 0.8333, 0.1667, 0.5181], ["Ga", 0.0, 0.5, 0.4773], ["Ga", 0.1667, 0.8333, 0.4773], ["Ga", 0.0, 0.0, 0.4773], ["Ga", 0.1667, 0.3333, 0.4773], ["Ga", 0.3333, 0.6667, 0.4773], ["Ga", 0.3333, 0.1667, 0.4773], ["Ga", 0.5, 0.5, 0.4773], ["Ga", 0.6667, 0.8333, 0.4773], ["Ga", 0.5, 0.0, 0.4773], ["Ga", 0.6667, 0.3333, 0.4773], ["Ga", 0.8333, 0.6667, 0.4773], ["Ga", 0.8333, 0.1667, 0.4773], ["N", 0.1667, 0.6667, 0.4639], ["N", 0.3333, 1.0, 0.4639], ["N", 0.1667, 0.1667, 0.4639], ["N", 0.3333, 0.5, 0.4639], ["N", 0.5, 0.8333, 0.4639], ["N", 0.5, 0.3333, 0.4639], ["N", 0.6667, 0.6667, 0.4639], ["N", 0.8333, 1.0, 0.4639], ["N", 0.6667, 0.1667, 0.4639], ["N", 0.8333, 0.5, 0.4639], ["N", 0.0, 0.8333, 0.4639], ["N", 1.0, 0.3333, 0.4639], ["Ga", 0.1667, 0.6667, 0.423], ["Ga", 0.3333, 1.0, 0.423], ["Ga", 0.1667, 0.1667, 0.423], ["Ga", 0.3333, 0.5, 0.423], ["Ga", 0.5, 0.8333, 0.423], ["Ga", 0.5, 0.3333, 0.423], ["Ga", 0.6667, 0.6667, 0.423], ["Ga", 0.8333, 1.0, 0.423], ["Ga", 0.6667, 0.1667, 0.423], ["Ga", 0.8333, 0.5, 0.423], ["Ga", 0.0, 0.8333, 0.423], ["Ga", 1.0, 0.3333, 0.423], ["N", 0.0, 0.5, 0.4097], ["N", 0.1667, 0.8333, 0.4097], ["N", 0.0, 0.0, 0.4097], ["N", 0.1667, 0.3333, 0.4097], ["N", 0.3333, 0.6667, 0.4097], ["N", 0.3333, 0.1667, 0.4097], ["N", 0.5, 0.5, 0.4097], ["N", 0.6667, 0.8333, 0.4097], ["N", 0.5, 0.0, 0.4097], ["N", 0.6667, 0.3333, 0.4097], ["N", 0.8333, 0.6667, 0.4097], ["N", 0.8333, 0.1667, 0.4097], ["Ga", 0.0, 0.5, 0.3688], ["Ga", 0.1667, 0.8333, 0.3688], ["Ga", 0.0, 0.0, 0.3688], ["Ga", 0.1667, 0.3333, 0.3688], ["Ga", 0.3333, 0.6667, 0.3688], ["Ga", 0.3333, 0.1667, 0.3688], ["Ga", 0.5, 0.5, 0.3688], ["Ga", 0.6667, 0.8333, 0.3688], ["Ga", 0.5, 0.0, 0.3688], ["Ga", 0.6667, 0.3333, 0.3688], ["Ga", 0.8333, 0.6667, 0.3688], ["Ga", 0.8333, 0.1667, 0.3688], ["N", 0.1667, 0.6667, 0.3555], ["N", 0.3333, 1.0, 0.3555], ["N", 0.1667, 0.1667, 0.3555], ["N", 0.3333, 0.5, 0.3555], ["N", 0.5, 0.8333, 0.3555], ["N", 0.5, 0.3333, 0.3555], ["N", 0.6667, 0.6667, 0.3555], ["N", 0.8333, 1.0, 0.3555], ["N", 0.6667, 0.1667, 0.3555], ["N", 0.8333, 0.5, 0.3555], ["N", 0.0, 0.8333, 0.3555], ["N", 1.0, 0.3333, 0.3555], ["H", 0.3333, 1.0, 0.3342], ["H", 0.1667, 0.1667, 0.3342], ["H", 0.3333, 0.5, 0.3342], ["H", 0.5, 0.8333, 0.3342], ["H", 0.6667, 0.6667, 0.3342], ["H", 0.6667, 0.1667, 0.3342], ["H", 0.8333, 0.5, 0.3342], ["H", 0.0, 0.8333, 0.3342], ["H", 1.0, 0.3333, 0.3342], ["Ga", 0.0073, 0.5045, 0.9989], ["Ga", 0.1782, 0.8337, 0.9987], ["Ga", 0.0049, 0.997, 0.9989], ["Ga", 0.162, 0.3307, 0.0013], ["Ga", 0.337, 0.6623, 0.0021], ["Ga", 0.3342, 0.1627, 0.9985], ["Ga", 0.5127, 0.5125, 0.0028], ["Ga", 0.6633, 0.818, 0.0016], ["Ga", 0.5054, 0.002, 0.0008], ["Ga", 0.6692, 0.3332, 0.0003], ["Ga", 0.8469, 0.6722, 0.9991], ["Ga", 0.834, 0.1737, 0.9998], ["N", 0.1723, 0.6668, 0.0141], ["N", 0.3381, 0.0024, 0.0138], ["N", 0.1692, 0.1651, 0.0124], ["N", 0.3354, 0.4952, 0.014], ["N", 0.503, 0.8322, 0.0132], ["N", 0.5019, 0.3354, 0.0116], ["N", 0.6851, 0.6683, 0.0168], ["N", 0.8326, 0.9973, 0.0098], ["N", 0.667, 0.1688, 0.0149], ["N", 0.8365, 0.4997, 0.0115], ["N", 0.0124, 0.8362, 0.0133], ["N", 0.9995, 0.3358, 0.0152], ["Ga", 0.1666, 0.6667, 0.0544], ["Ga", 0.3331, 0.9998, 0.0541], ["Ga", 0.1672, 0.1661, 0.0538], ["Ga", 0.3328, 0.4989, 0.0548], ["Ga", 0.5002, 0.8337, 0.0545], ["Ga", 0.4999, 0.3327, 0.0538], ["Ga", 0.6697, 0.6671, 0.056], ["Ga", 0.8339, 0.0003, 0.0532], ["Ga", 0.6669, 0.1671, 0.0549], ["Ga", 0.8342, 0.5004, 0.0534], ["Ga", 0.0018, 0.8334, 0.0538], ["Ga", 0.9996, 0.3342, 0.0548], ["N", 0.0, 0.5, 0.0676], ["N", 0.1667, 0.8333, 0.0676], ["N", 0.0, 0.0, 0.0676], ["N", 0.1667, 0.3333, 0.0676], ["N", 0.3333, 0.6667, 0.0676], ["N", 0.3333, 0.1667, 0.0676], ["N", 0.5, 0.5, 0.0676], ["N", 0.6667, 0.8333, 0.0676], ["N", 0.5, 0.0, 0.0676], ["N", 0.6667, 0.3333, 0.0676], ["N", 0.8333, 0.6667, 0.0676], ["N", 0.8333, 0.1667, 0.0676], ["Ga", 0.0, 0.5, 0.1084], ["Ga", 0.1667, 0.8333, 0.1084], ["Ga", 0.0, 0.0, 0.1084], ["Ga", 0.1667, 0.3333, 0.1084], ["Ga", 0.3333, 0.6667, 0.1084], ["Ga", 0.3333, 0.1667, 0.1084], ["Ga", 0.5, 0.5, 0.1084], ["Ga", 0.6667, 0.8333, 0.1084], ["Ga", 0.5, 0.0, 0.1084], ["Ga", 0.6667, 0.3333, 0.1084], ["Ga", 0.8333, 0.6667, 0.1084], ["Ga", 0.8333, 0.1667, 0.1084], ["N", 0.1667, 0.6667, 0.1218], ["N", 0.3333, 1.0, 0.1218], ["N", 0.1667, 0.1667, 0.1218], ["N", 0.3333, 0.5, 0.1218], ["N", 0.5, 0.8333, 0.1218], ["N", 0.5, 0.3333, 0.1218], ["N", 0.6667, 0.6667, 0.1218], ["N", 0.8333, 1.0, 0.1218], ["N", 0.6667, 0.1667, 0.1218], ["N", 0.8333, 0.5, 0.1218], ["N", 0.0, 0.8333, 0.1218], ["N", 1.0, 0.3333, 0.1218], ["Ga", 0.1667, 0.6667, 0.1626], ["Ga", 0.3333, 1.0, 0.1626], ["Ga", 0.1667, 0.1667, 0.1626], ["Ga", 0.3333, 0.5, 0.1626], ["Ga", 0.5, 0.8333, 0.1626], ["Ga", 0.5, 0.3333, 0.1626], ["Ga", 0.6667, 0.6667, 0.1626], ["Ga", 0.8333, 1.0, 0.1626], ["Ga", 0.6667, 0.1667, 0.1626], ["Ga", 0.8333, 0.5, 0.1626], ["Ga", 0.0, 0.8333, 0.1626], ["Ga", 1.0, 0.3333, 0.1626], ["N", 0.0, 0.5, 0.176], ["N", 0.1667, 0.8333, 0.176], ["N", 0.0, 0.0, 0.176], ["N", 0.1667, 0.3333, 0.176], ["N", 0.3333, 0.6667, 0.176], ["N", 0.3333, 0.1667, 0.176], ["N", 0.5, 0.5, 0.176], ["N", 0.6667, 0.8333, 0.176], ["N", 0.5, 0.0, 0.176], ["N", 0.6667, 0.3333, 0.176], ["N", 0.8333, 0.6667, 0.176], ["N", 0.8333, 0.1667, 0.176], ["Ga", 0.0, 0.5, 0.2169], ["Ga", 0.1667, 0.8333, 0.2169], ["Ga", 0.0, 0.0, 0.2169], ["Ga", 0.1667, 0.3333, 0.2169], ["Ga", 0.3333, 0.6667, 0.2169], ["Ga", 0.3333, 0.1667, 0.2169], ["Ga", 0.5, 0.5, 0.2169], ["Ga", 0.6667, 0.8333, 0.2169], ["Ga", 0.5, 0.0, 0.2169], ["Ga", 0.6667, 0.3333, 0.2169], ["Ga", 0.8333, 0.6667, 0.2169], ["Ga", 0.8333, 0.1667, 0.2169], ["N", 0.1667, 0.6667, 0.2302], ["N", 0.3333, 1.0, 0.2302], ["N", 0.1667, 0.1667, 0.2302], ["N", 0.3333, 0.5, 0.2302], ["N", 0.5, 0.8333, 0.2302], ["N", 0.5, 0.3333, 0.2302], ["N", 0.6667, 0.6667, 0.2302], ["N", 0.8333, 1.0, 0.2302], ["N", 0.6667, 0.1667, 0.2302], ["N", 0.8333, 0.5, 0.2302], ["N", 0.0, 0.8333, 0.2302], ["N", 1.0, 0.3333, 0.2302], ["H", 0.3333, 1.0, 0.2515], ["H", 0.1667, 0.1667, 0.2515], ["H", 0.3333, 0.5, 0.2515], ["H", 0.5, 0.8333, 0.2515], ["H", 0.6667, 0.6667, 0.2515], ["H", 0.6667, 0.1667, 0.2515], ["H", 0.8333, 0.5, 0.2515], ["H", 0.0, 0.8333, 0.2515], ["H", 1.0, 0.3333, 0.2515], ["Si", 0.0518, 0.8393, 0.8812], ["Si", 0.2869, 0.2664, 0.6385], ["O", 0.789, 0.8322, 0.9301], ["Si", 0.664, 0.181, 0.9484], ["Si", 0.9465, 0.4841, 0.693], ["O", 0.9954, 0.3141, 0.9189], ["O", 0.6945, 0.6278, 0.836], ["O", 0.2403, 0.4159, 0.8977], ["O", 0.9438, 0.8414, 0.7073], ["Si", 0.5273, 0.7806, 0.8626], ["N", 0.2406, 0.8284, 0.9611], ["O", 0.4667, 0.3376, 0.8102], ["O", 0.0165, 0.1978, 0.8759], ["N", 0.1043, 0.9878, 0.864], ["O", 0.9027, 0.294, 0.8401], ["Si", 0.7724, 0.4169, 0.7983], ["Si", 0.1, 0.2673, 0.905], ["O", 0.95, 0.627, 0.6815], ["Si", 0.3073, 0.8263, 0.8949], ["Si", 0.4122, 0.3247, 0.7776], ["Si", 0.5157, 0.025, 0.6523], ["O", 0.778, 0.3553, 0.6184], ["O", 0.6808, 0.4357, 0.87], ["O", 0.409, 0.0038, 0.7337], ["O", 0.4339, 0.4245, 0.9543], ["O", 0.8791, 0.6993, 0.9617], ["O", 0.5123, 0.6299, 0.6581], ["N", 0.8468, 0.9129, 0.8359], ["O", 0.431, 0.4254, 0.8653], ["Si", 0.7231, 0.9198, 0.8153], ["Si", 0.8222, 0.3227, 0.7426], ["O", 0.5056, 0.2432, 0.7082], ["N", 0.3744, 0.034, 0.6651], ["Si", 0.479, 0.2106, 0.6753], ["Si", 0.0352, 0.2765, 0.847], ["O", 0.1886, 0.4104, 0.8444], ["N", 0.1212, 0.276, 0.6386], ["Si", 0.2346, 0.9701, 0.6431], ["Si", 0.5476, 0.0473, 0.8919], ["O", 0.2847, 0.7526, 0.7569], ["Si", 0.924, 0.8304, 0.9409], ["O", 0.5265, 0.8888, 0.6622], ["O", 0.5103, 0.647, 0.9196], ["O", 0.6658, 0.1913, 0.7427], ["Be", 0.1628, 0.0961, 0.9439], ["O", 0.851, 0.7366, 0.6265], ["O", 0.4758, 0.2349, 0.7624], ["N", 0.8088, 0.9696, 0.7288], ["Si", 0.9188, 0.9736, 0.7029], ["N", 0.4171, 0.3176, 0.6633], ["O", 0.2302, 0.6887, 0.6668], ["Si", 0.7024, 0.8456, 0.7524], ["N", 0.6644, 0.784, 0.8785], ["O", 0.0427, 0.1299, 0.713], ["O", 0.5721, 0.8165, 0.8296], ["O", 0.5636, 0.6643, 0.9744], ["Si", 0.4849, 0.2136, 0.8237], ["O", 0.919, 0.2675, 0.7294], ["O", 0.3701, 0.7013, 0.6227], ["Si", 0.5228, 0.7639, 0.6433], ["O", 0.4853, 0.3112, 0.9093], ["O", 0.1705, 0.7917, 0.8767], ["N", 0.8898, 0.7139, 0.8683], ["Si", 0.2614, 0.8682, 0.7427], ["Si", 0.6307, 0.5653, 0.7644], ["Si", 0.2211, 0.693, 0.6343], ["N", 0.4689, 0.8781, 0.8797], ["O", 0.3722, 0.7036, 0.7111], ["O", 0.0992, 0.3014, 0.9654], ["Si", 0.3656, 0.99, 0.9468], ["O", 0.8402, 0.1625, 0.6295], ["Si", 0.9577, 0.12, 0.6427], ["N", 0.9745, 0.1607, 0.7717], ["O", 0.646, 0.1292, 0.8642], ["N", 0.0796, 0.8937, 0.6611], ["O", 0.5456, 0.8025, 0.7529], ["O", 0.0763, 0.9875, 0.8048], ["O", 0.8583, 0.5198, 0.8246], ["N", 0.4631, 0.477, 0.7627], ["Si", 0.5131, 0.3486, 0.8761], ["N", 0.3293, 0.1354, 0.9556], ["O", 0.2478, 0.6903, 0.9157], ["Si", 0.7728, 0.7683, 0.8568], ["Si", 0.4634, 0.2988, 0.9426], ["Si", 0.042, 0.7913, 0.6915], ["Be", 0.662, 0.7579, 0.9113], ["Si", 0.5128, 0.167, 0.7365], ["O", 0.6501, 0.8337, 0.6218], ["N", 0.9306, 0.3749, 0.6656], ["O", 0.1448, 0.1698, 0.9202], ["N", 0.2445, 0.1931, 0.7805], ["O", 0.3817, 0.6343, 0.8621], ["N", 0.2567, 0.113, 0.6231], ["Si", 0.788, 0.5641, 0.8496], ["Si", 0.0212, 0.9998, 0.8379], ["O", 0.4555, 0.2072, 0.8573], ["N", 0.5243, 0.0368, 0.9622], ["N", 0.6292, 0.195, 0.6634], ["N", 0.8231, 0.2433, 0.9636], ["O", 0.0551, 0.1662, 0.8254], ["Si", 0.7331, 0.187, 0.8354], ["Si", 0.4542, 0.5881, 0.9491], ["O", 0.7538, 0.8841, 0.7848], ["O", 0.3862, 0.4185, 0.6206], ["O", 0.8314, 0.4312, 0.7184], ["O", 0.1914, 0.9277, 0.765], ["Si", 0.3148, 0.4726, 0.8679], ["Be", 0.4022, 0.7404, 0.742], ["Si", 0.0838, 0.1493, 0.7908], ["O", 0.6145, 0.3102, 0.9557], ["O", 0.8593, 0.386, 0.7745], ["Si", 0.2034, 0.6655, 0.9482], ["O", 0.0298, 0.9772, 0.9601], ["N", 0.893, 0.9835, 0.6669], ["O", 0.7335, 0.0701, 0.8157], ["Be", 0.0659, 0.4026, 0.6463], ["O", 0.6632, 0.1516, 0.9151], ["O", 0.5254, 0.0293, 0.619], ["Si", 0.7855, 0.2785, 0.6468], ["Si", 0.9417, 0.139, 0.7383], ["Si", 0.2344, 0.0372, 0.7899], ["O", 0.327, 0.621, 0.9609], ["Si", 0.9938, 0.3488, 0.9514], ["Si", 0.9343, 0.8782, 0.6445], ["O", 0.7177, 0.5055, 0.7799], ["O", 0.0313, 0.8447, 0.9157], ["O", 0.3613, 0.0631, 0.8106], ["O", 0.0964, 0.5264, 0.7068], ["N", 0.0512, 0.5225, 0.9592], ["Be", 0.4691, 0.4806, 0.6532], ["O", 0.9693, 0.0067, 0.6204], ["N", 0.6568, 0.2638, 0.8163], ["N", 0.385, 0.9902, 0.9111], ["Si", 0.2277, 0.6817, 0.7013], ["N", 0.174, 0.8015, 0.7114], ["O", 0.7241, 0.7067, 0.7482], ["O", 0.1043, 0.5314, 0.6233], ["N", 0.2133, 0.8314, 0.6219]]}, "structure_after_r2scan": {"lattice_angstrom": [[9.567, 5.524, 0.0], [-9.567, 5.524, 0.0], [0.0, 0.0, 47.906]], "sites_fractional": [["Ga", 0.0021, 0.5013, 0.5871], ["Ga", 0.1709, 0.8328, 0.5845], ["Ga", 0.0021, 0.0041, 0.5824], ["Ga", 0.1639, 0.3322, 0.5874], ["Ga", 0.3387, 0.6701, 0.5827], ["Ga", 0.3263, 0.155, 0.5865], ["Ga", 0.4854, 0.4861, 0.5863], ["Ga", 0.6626, 0.8306, 0.5851], ["Ga", 0.4992, 0.0003, 0.583], ["Ga", 0.6768, 0.3353, 0.5861], ["Ga", 0.8343, 0.6774, 0.5891], ["Ga", 0.8263, 0.1623, 0.5865], ["N", 0.1674, 0.6639, 0.5713], ["N", 0.333, 0.9994, 0.5704], ["N", 0.1677, 0.1728, 0.5715], ["N", 0.327, 0.4974, 0.5719], ["N", 0.5011, 0.8346, 0.5703], ["N", 0.5008, 0.3265, 0.5744], ["N", 0.6586, 0.6576, 0.5741], ["N", 0.8297, 0.9991, 0.5719], ["N", 0.6695, 0.1682, 0.5711], ["N", 0.84, 0.5126, 0.5738], ["N", 0.0021, 0.8361, 0.5725], ["N", 0.9962, 0.3304, 0.5744], ["Ga", 0.1664, 0.6663, 0.5311], ["Ga", 0.3332, 0.0003, 0.5307], ["Ga", 0.1676, 0.1685, 0.5311], ["Ga", 0.3322, 0.4993, 0.5312], ["Ga", 0.5005, 0.8338, 0.5305], ["Ga", 0.5005, 0.3319, 0.5325], ["Ga", 0.6659, 0.6649, 0.5325], ["Ga", 0.832, 0.0003, 0.5313], ["Ga", 0.6676, 0.1672, 0.5311], ["Ga", 0.835, 0.503, 0.5325], ["Ga", 0.9999, 0.8326, 0.5316], ["Ga", 0.9997, 0.333, 0.5323], ["N", 0.0, 0.5, 0.5181], ["N", 0.1667, 0.8333, 0.5181], ["N", 0.0, 0.0, 0.5181], ["N", 0.1667, 0.3333, 0.5181], ["N", 0.3333, 0.6667, 0.5181], ["N", 0.3333, 0.1667, 0.5181], ["N", 0.5, 0.5, 0.5181], ["N", 0.6667, 0.8333, 0.5181], ["N", 0.5, 0.0, 0.5181], ["N", 0.6667, 0.3333, 0.5181], ["N", 0.8333, 0.6667, 0.5181], ["N", 0.8333, 0.1667, 0.5181], ["Ga", 0.0, 0.5, 0.4773], ["Ga", 0.1667, 0.8333, 0.4773], ["Ga", 0.0, 0.0, 0.4773], ["Ga", 0.1667, 0.3333, 0.4773], ["Ga", 0.3333, 0.6667, 0.4773], ["Ga", 0.3333, 0.1667, 0.4773], ["Ga", 0.5, 0.5, 0.4773], ["Ga", 0.6667, 0.8333, 0.4773], ["Ga", 0.5, 0.0, 0.4773], ["Ga", 0.6667, 0.3333, 0.4773], ["Ga", 0.8333, 0.6667, 0.4773], ["Ga", 0.8333, 0.1667, 0.4773], ["N", 0.1667, 0.6667, 0.4639], ["N", 0.3333, 1.0, 0.4639], ["N", 0.1667, 0.1667, 0.4639], ["N", 0.3333, 0.5, 0.4639], ["N", 0.5, 0.8333, 0.4639], ["N", 0.5, 0.3333, 0.4639], ["N", 0.6667, 0.6667, 0.4639], ["N", 0.8333, 1.0, 0.4639], ["N", 0.6667, 0.1667, 0.4639], ["N", 0.8333, 0.5, 0.4639], ["N", 0.0, 0.8333, 0.4639], ["N", 1.0, 0.3333, 0.4639], ["Ga", 0.1667, 0.6667, 0.423], ["Ga", 0.3333, 1.0, 0.423], ["Ga", 0.1667, 0.1667, 0.423], ["Ga", 0.3333, 0.5, 0.423], ["Ga", 0.5, 0.8333, 0.423], ["Ga", 0.5, 0.3333, 0.423], ["Ga", 0.6667, 0.6667, 0.423], ["Ga", 0.8333, 1.0, 0.423], ["Ga", 0.6667, 0.1667, 0.423], ["Ga", 0.8333, 0.5, 0.423], ["Ga", 0.0, 0.8333, 0.423], ["Ga", 1.0, 0.3333, 0.423], ["N", 0.0, 0.5, 0.4097], ["N", 0.1667, 0.8333, 0.4097], ["N", 0.0, 0.0, 0.4097], ["N", 0.1667, 0.3333, 0.4097], ["N", 0.3333, 0.6667, 0.4097], ["N", 0.3333, 0.1667, 0.4097], ["N", 0.5, 0.5, 0.4097], ["N", 0.6667, 0.8333, 0.4097], ["N", 0.5, 0.0, 0.4097], ["N", 0.6667, 0.3333, 0.4097], ["N", 0.8333, 0.6667, 0.4097], ["N", 0.8333, 0.1667, 0.4097], ["Ga", 0.0, 0.5, 0.3688], ["Ga", 0.1667, 0.8333, 0.3688], ["Ga", 0.0, 0.0, 0.3688], ["Ga", 0.1667, 0.3333, 0.3688], ["Ga", 0.3333, 0.6667, 0.3688], ["Ga", 0.3333, 0.1667, 0.3688], ["Ga", 0.5, 0.5, 0.3688], ["Ga", 0.6667, 0.8333, 0.3688], ["Ga", 0.5, 0.0, 0.3688], ["Ga", 0.6667, 0.3333, 0.3688], ["Ga", 0.8333, 0.6667, 0.3688], ["Ga", 0.8333, 0.1667, 0.3688], ["N", 0.1667, 0.6667, 0.3555], ["N", 0.3333, 1.0, 0.3555], ["N", 0.1667, 0.1667, 0.3555], ["N", 0.3333, 0.5, 0.3555], ["N", 0.5, 0.8333, 0.3555], ["N", 0.5, 0.3333, 0.3555], ["N", 0.6667, 0.6667, 0.3555], ["N", 0.8333, 1.0, 0.3555], ["N", 0.6667, 0.1667, 0.3555], ["N", 0.8333, 0.5, 0.3555], ["N", 0.0, 0.8333, 0.3555], ["N", 1.0, 0.3333, 0.3555], ["H", 0.3333, 1.0, 0.3342], ["H", 0.1667, 0.1667, 0.3342], ["H", 0.3333, 0.5, 0.3342], ["H", 0.5, 0.8333, 0.3342], ["H", 0.6667, 0.6667, 0.3342], ["H", 0.6667, 0.1667, 0.3342], ["H", 0.8333, 0.5, 0.3342], ["H", 0.0, 0.8333, 0.3342], ["H", 1.0, 0.3333, 0.3342], ["Ga", 0.0051, 0.5047, 0.9988], ["Ga", 0.1757, 0.8339, 0.9987], ["Ga", 0.0018, 0.9967, 0.9986], ["Ga", 0.1581, 0.3301, 0.001], ["Ga", 0.3342, 0.6622, 0.0017], ["Ga", 0.3313, 0.1626, 0.9979], ["Ga", 0.509, 0.5112, 0.0023], ["Ga", 0.6601, 0.8174, 0.001], ["Ga", 0.5022, 0.0024, 0.0005], ["Ga", 0.6673, 0.3331, 0.9997], ["Ga", 0.8437, 0.6724, 0.999], ["Ga", 0.8306, 0.174, 0.9995], ["N", 0.1704, 0.667, 0.0142], ["N", 0.3354, 0.0029, 0.0138], ["N", 0.1665, 0.165, 0.0122], ["N", 0.3322, 0.4948, 0.0138], ["N", 0.5003, 0.8322, 0.0131], ["N", 0.4997, 0.3349, 0.0115], ["N", 0.6816, 0.6675, 0.0166], ["N", 0.83, 0.9975, 0.0098], ["N", 0.6644, 0.1687, 0.015], ["N", 0.8345, 0.5001, 0.0115], ["N", 0.0098, 0.8362, 0.0133], ["N", 0.9963, 0.3357, 0.0152], ["Ga", 0.1664, 0.6668, 0.0543], ["Ga", 0.3329, 0.0001, 0.0539], ["Ga", 0.167, 0.1662, 0.0534], ["Ga", 0.3324, 0.4988, 0.0545], ["Ga", 0.4999, 0.8338, 0.0542], ["Ga", 0.4997, 0.3326, 0.0535], ["Ga", 0.6694, 0.6671, 0.0557], ["Ga", 0.8334, 0.0002, 0.0529], ["Ga", 0.6666, 0.1671, 0.0547], ["Ga", 0.8337, 0.5002, 0.0532], ["Ga", 0.0015, 0.8335, 0.0537], ["Ga", 0.9992, 0.3342, 0.0546], ["N", 0.0, 0.5, 0.0676], ["N", 0.1667, 0.8333, 0.0676], ["N", 0.0, 0.0, 0.0676], ["N", 0.1667, 0.3333, 0.0676], ["N", 0.3333, 0.6667, 0.0676], ["N", 0.3333, 0.1667, 0.0676], ["N", 0.5, 0.5, 0.0676], ["N", 0.6667, 0.8333, 0.0676], ["N", 0.5, 0.0, 0.0676], ["N", 0.6667, 0.3333, 0.0676], ["N", 0.8333, 0.6667, 0.0676], ["N", 0.8333, 0.1667, 0.0676], ["Ga", 0.0, 0.5, 0.1084], ["Ga", 0.1667, 0.8333, 0.1084], ["Ga", 0.0, 0.0, 0.1084], ["Ga", 0.1667, 0.3333, 0.1084], ["Ga", 0.3333, 0.6667, 0.1084], ["Ga", 0.3333, 0.1667, 0.1084], ["Ga", 0.5, 0.5, 0.1084], ["Ga", 0.6667, 0.8333, 0.1084], ["Ga", 0.5, 0.0, 0.1084], ["Ga", 0.6667, 0.3333, 0.1084], ["Ga", 0.8333, 0.6667, 0.1084], ["Ga", 0.8333, 0.1667, 0.1084], ["N", 0.1667, 0.6667, 0.1218], ["N", 0.3333, 1.0, 0.1218], ["N", 0.1667, 0.1667, 0.1218], ["N", 0.3333, 0.5, 0.1218], ["N", 0.5, 0.8333, 0.1218], ["N", 0.5, 0.3333, 0.1218], ["N", 0.6667, 0.6667, 0.1218], ["N", 0.8333, 1.0, 0.1218], ["N", 0.6667, 0.1667, 0.1218], ["N", 0.8333, 0.5, 0.1218], ["N", 0.0, 0.8333, 0.1218], ["N", 1.0, 0.3333, 0.1218], ["Ga", 0.1667, 0.6667, 0.1626], ["Ga", 0.3333, 1.0, 0.1626], ["Ga", 0.1667, 0.1667, 0.1626], ["Ga", 0.3333, 0.5, 0.1626], ["Ga", 0.5, 0.8333, 0.1626], ["Ga", 0.5, 0.3333, 0.1626], ["Ga", 0.6667, 0.6667, 0.1626], ["Ga", 0.8333, 1.0, 0.1626], ["Ga", 0.6667, 0.1667, 0.1626], ["Ga", 0.8333, 0.5, 0.1626], ["Ga", 0.0, 0.8333, 0.1626], ["Ga", 1.0, 0.3333, 0.1626], ["N", 0.0, 0.5, 0.176], ["N", 0.1667, 0.8333, 0.176], ["N", 0.0, 0.0, 0.176], ["N", 0.1667, 0.3333, 0.176], ["N", 0.3333, 0.6667, 0.176], ["N", 0.3333, 0.1667, 0.176], ["N", 0.5, 0.5, 0.176], ["N", 0.6667, 0.8333, 0.176], ["N", 0.5, 0.0, 0.176], ["N", 0.6667, 0.3333, 0.176], ["N", 0.8333, 0.6667, 0.176], ["N", 0.8333, 0.1667, 0.176], ["Ga", 0.0, 0.5, 0.2169], ["Ga", 0.1667, 0.8333, 0.2169], ["Ga", 0.0, 0.0, 0.2169], ["Ga", 0.1667, 0.3333, 0.2169], ["Ga", 0.3333, 0.6667, 0.2169], ["Ga", 0.3333, 0.1667, 0.2169], ["Ga", 0.5, 0.5, 0.2169], ["Ga", 0.6667, 0.8333, 0.2169], ["Ga", 0.5, 0.0, 0.2169], ["Ga", 0.6667, 0.3333, 0.2169], ["Ga", 0.8333, 0.6667, 0.2169], ["Ga", 0.8333, 0.1667, 0.2169], ["N", 0.1667, 0.6667, 0.2302], ["N", 0.3333, 1.0, 0.2302], ["N", 0.1667, 0.1667, 0.2302], ["N", 0.3333, 0.5, 0.2302], ["N", 0.5, 0.8333, 0.2302], ["N", 0.5, 0.3333, 0.2302], ["N", 0.6667, 0.6667, 0.2302], ["N", 0.8333, 1.0, 0.2302], ["N", 0.6667, 0.1667, 0.2302], ["N", 0.8333, 0.5, 0.2302], ["N", 0.0, 0.8333, 0.2302], ["N", 1.0, 0.3333, 0.2302], ["H", 0.3333, 1.0, 0.2515], ["H", 0.1667, 0.1667, 0.2515], ["H", 0.3333, 0.5, 0.2515], ["H", 0.5, 0.8333, 0.2515], ["H", 0.6667, 0.6667, 0.2515], ["H", 0.6667, 0.1667, 0.2515], ["H", 0.8333, 0.5, 0.2515], ["H", 0.0, 0.8333, 0.2515], ["H", 1.0, 0.3333, 0.2515], ["Si", 0.0405, 0.8382, 0.8807], ["Si", 0.2818, 0.2612, 0.6387], ["O", 0.7792, 0.8347, 0.9309], ["Si", 0.6569, 0.1816, 0.9478], ["Si", 0.9371, 0.4775, 0.6933], ["O", 0.9859, 0.3117, 0.9188], ["O", 0.6813, 0.6258, 0.8361], ["O", 0.2292, 0.4137, 0.8974], ["O", 0.9333, 0.8351, 0.7066], ["Si", 0.517, 0.7794, 0.8623], ["N", 0.2352, 0.8283, 0.9613], ["O", 0.4494, 0.3312, 0.8098], ["O", 0.0036, 0.1964, 0.8753], ["N", 0.0942, 0.9877, 0.8641], ["O", 0.8922, 0.291, 0.8388], ["Si", 0.7598, 0.4148, 0.7979], ["Si", 0.089, 0.2648, 0.9041], ["O", 0.9409, 0.6204, 0.6814], ["Si", 0.2981, 0.8265, 0.8943], ["Si", 0.398, 0.318, 0.777], ["Si", 0.5101, 0.0193, 0.6528], ["O", 0.7689, 0.3521, 0.6191], ["O", 0.6699, 0.4343, 0.8699], ["O", 0.3972, 0.9967, 0.7344], ["O", 0.4275, 0.4237, 0.9548], ["O", 0.8702, 0.6996, 0.9617], ["O", 0.5066, 0.6233, 0.6584], ["N", 0.8361, 0.9122, 0.8358], ["O", 0.4197, 0.4234, 0.8652], ["Si", 0.7116, 0.9163, 0.8149], ["Si", 0.8114, 0.3162, 0.7426], ["O", 0.4966, 0.235, 0.7085], ["N", 0.3683, 0.0282, 0.6651], ["Si", 0.4722, 0.2038, 0.6757], ["Si", 0.025, 0.2743, 0.8461], ["O", 0.1776, 0.4091, 0.8441], ["N", 0.1169, 0.2734, 0.6384], ["Si", 0.2278, 0.9642, 0.6434], ["Si", 0.5391, 0.0478, 0.8911], ["O", 0.2718, 0.7411, 0.7562], ["Si", 0.9146, 0.8304, 0.9405], ["O", 0.5189, 0.8818, 0.6626], ["O", 0.5042, 0.6468, 0.9197], ["O", 0.6555, 0.184, 0.7431], ["Be", 0.1533, 0.0935, 0.9429], ["O", 0.8459, 0.7354, 0.6263], ["O", 0.4656, 0.2297, 0.7624], ["N", 0.7999, 0.965, 0.729], ["Si", 0.9099, 0.9689, 0.7036], ["N", 0.4106, 0.3108, 0.6634], ["O", 0.2188, 0.6767, 0.6671], ["Si", 0.6906, 0.8407, 0.7523], ["N", 0.6549, 0.7854, 0.8786], ["O", 0.035, 0.1243, 0.7136], ["O", 0.5611, 0.8125, 0.8293], ["O", 0.5579, 0.6641, 0.9744], ["Si", 0.4715, 0.2097, 0.8233], ["O", 0.9083, 0.2614, 0.7292], ["O", 0.3649, 0.6958, 0.6231], ["Si", 0.5172, 0.7579, 0.6439], ["O", 0.4755, 0.3103, 0.9089], ["O", 0.1586, 0.7889, 0.8771], ["N", 0.8781, 0.7126, 0.8682], ["Si", 0.2504, 0.8601, 0.7431], ["Si", 0.6148, 0.5589, 0.7637], ["Si", 0.2153, 0.6875, 0.6347], ["N", 0.459, 0.8788, 0.879], ["O", 0.3616, 0.692, 0.7108], ["O", 0.0906, 0.2995, 0.9656], ["Si", 0.3588, 0.9894, 0.9464], ["O", 0.8374, 0.1615, 0.6291], ["Si", 0.9531, 0.1176, 0.6431], ["N", 0.96, 0.155, 0.7723], ["O", 0.6395, 0.1299, 0.8639], ["N", 0.0727, 0.8883, 0.6611], ["O", 0.5347, 0.8009, 0.7524], ["O", 0.0642, 0.982, 0.8046], ["O", 0.8456, 0.5179, 0.8242], ["N", 0.4474, 0.4705, 0.7621], ["Si", 0.5023, 0.3468, 0.8755], ["N", 0.3223, 0.1351, 0.9556], ["O", 0.2433, 0.6922, 0.9157], ["Si", 0.7611, 0.7672, 0.8565], ["Si", 0.4553, 0.2977, 0.9421], ["Si", 0.0327, 0.7844, 0.6917], ["Be", 0.6543, 0.7604, 0.9111], ["Si", 0.5025, 0.1597, 0.7371], ["O", 0.6443, 0.828, 0.6223], ["N", 0.9245, 0.3699, 0.6656], ["O", 0.1323, 0.1673, 0.9198], ["N", 0.2308, 0.1839, 0.7792], ["O", 0.371, 0.6333, 0.863], ["N", 0.2507, 0.1076, 0.6231], ["Si", 0.776, 0.5631, 0.8493], ["Si", 0.0104, 0.9966, 0.8378], ["O", 0.4442, 0.2041, 0.8571], ["N", 0.518, 0.0375, 0.9621], ["N", 0.6232, 0.1888, 0.6638], ["N", 0.8157, 0.2451, 0.9637], ["O", 0.0475, 0.1637, 0.8252], ["Si", 0.7222, 0.1847, 0.8344], ["Si", 0.4485, 0.5875, 0.9491], ["O", 0.7412, 0.878, 0.7846], ["O", 0.382, 0.4126, 0.6205], ["O", 0.8191, 0.4228, 0.7178], ["O", 0.1787, 0.9163, 0.7656], ["Si", 0.3037, 0.4709, 0.8674], ["Be", 0.3909, 0.7294, 0.7419], ["Si", 0.0718, 0.1423, 0.7904], ["O", 0.6065, 0.3096, 0.9554], ["O", 0.8475, 0.3843, 0.7741], ["Si", 0.198, 0.6661, 0.9479], ["O", 0.0229, 0.9761, 0.96], ["N", 0.8878, 0.9816, 0.6671], ["O", 0.7193, 0.0655, 0.8151], ["Be", 0.0602, 0.4003, 0.6465], ["O", 0.6534, 0.1519, 0.9147], ["O", 0.5238, 0.0241, 0.6195], ["Si", 0.7787, 0.2745, 0.6471], ["Si", 0.9324, 0.1344, 0.7387], ["Si", 0.2218, 0.03, 0.7897], ["O", 0.3218, 0.6216, 0.961], ["Si", 0.9869, 0.3483, 0.9511], ["Si", 0.9287, 0.876, 0.6449], ["O", 0.7033, 0.502, 0.7797], ["O", 0.0208, 0.8439, 0.9155], ["O", 0.3482, 0.0575, 0.8107], ["O", 0.0855, 0.5195, 0.7075], ["N", 0.0468, 0.5224, 0.9593], ["Be", 0.4636, 0.4739, 0.6546], ["O", 0.9656, 0.0051, 0.6206], ["N", 0.6441, 0.2613, 0.8158], ["N", 0.3768, 0.9899, 0.911], ["Si", 0.2176, 0.6736, 0.7019], ["N", 0.1648, 0.7948, 0.7113], ["O", 0.7092, 0.7005, 0.7476], ["O", 0.099, 0.5269, 0.6229], ["N", 0.2097, 0.8268, 0.6223]]}, "definitions": "The barrier for holes is the channel's valence edge less the insulator's, and that for electrons is the insulator's conduction edge less the channel's. By our own rule, the glass's valence edge passes over one filled level for every 20 anions, which in oxides usually puts it 0.2 to 0.7 eV under the highest, and with nitrogen can put it further. Its conduction edge passes over up to as many empty levels that are spread over fewer than ten atoms.", "run_times": ["r²SCAN and HSE06 on the channel's crystal (4 atoms): 11 s on 16 vCPUs (Intel Xeon).", "melt, quench and vibrations of the glass with PET-MAD, 6 runs (127 atoms): 2,268 to 2,309 s each on 4 vCPUs (AMD EPYC).", "r²SCAN relaxation of the glass in the DFT code, 6 runs (127 atoms): 237 to 465 s each on 16 vCPUs (Intel Xeon).", "levels of the glass in the DFT code, once with HSE06 and twice with dielectric-dependent PBE0, 6 runs (127 atoms): 302 to 449 s each on 16 vCPUs (Intel Xeon).", "melt and quench of the insulator on the channel with PET-MAD, 10 runs (306 atoms): 873 to 1,960 s each on 16 vCPUs (AMD EPYC, Intel Xeon).", "r²SCAN relaxation of the stack in the DFT code, 10 runs (396 atoms): 443 to 1,094 s each on 16 vCPUs (Intel Xeon)."]}